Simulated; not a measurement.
{"formula": "YbAu", "space_group": "Pm-3m", "property": "optical response and colour of a metal", "method": {"name": "r²SCAN", "program": "dft", "known_error": "In our tests on 21 metals, its reflectance near 633 nm missed the measured one by 4 percentage points in the median, but by 19 to 28 in copper, TiN and AuAl₂, and in an earlier test by 38 in VN."}, "notes": ["The spectrum is that of independent particles, without local fields or spin–orbit coupling. The free electrons' damping isn't calculated, but taken as 0.1 eV. The transitions between bands are smeared by 0.1 eV, and their lifetimes, which would smooth peaks and dips, are left out.", "A reflectance is a flat surface's at normal incidence, and the colour is that of its mirror reflection in daylight. They and ε are means over polarisations. The film is free-standing and has that mean ε, and the sunlight is AM1.5G. The sphere is far smaller than the wavelength, and a value for a range is a mean over photon energy. The dip is the lowest clear local minimum from 390 to 750 nm, and its place is only rough.", "r²SCAN puts the filled d bands of Au too high, so any transitions from them begin too low, in a true metal by some tenths of an eV. Correlation, which makes the electrons of a narrow f band heavier, is left out, so the real plasma energies are probably lower. r²SCAN misplaces the f levels of Yb, so the transitions from or to them are unreliable.", "The lowest plasmon is taken as the first energy at which ε₁ rises through zero with an ε₂ under 2, or under 5 if that zero is sharp. The strongest peak of energy loss can lie far higher.", "The remaining notes are on the crystal's structure and ground state.", "A real form can lie above another if it is made at high pressure or temperature. DFT can also misrank two forms, as r²SCAN puts rutile above anatase, and hcp Co above bcc.", "r²SCAN binds trivalent Yb too weakly, by about 0.6 eV for each Yb atom beyond its usual error, and divalent YbCl₂ by 0.4, in our tests against measurement. It also puts Yb's filled 4f levels too high, which narrows the gap of a compound of divalent Yb or closes it."], "caution": "The crystal's structure or ground state is in some doubt; see the notes after the results.", "values": {"unscreened_plasma_energy_of_free_electrons_eV": 5.46, "lowest_plasmon_eV": 7.05, "interband_onset_eV": null, "reflectance_percent": {"450 nm": 30, "550 nm": 47, "633 nm": 65, "650 nm": 69}, "permittivity_at_633_nm": {"ε1": -6.6, "ε2": 5.5}, "dip_in_reflectance": {"wavelength_nm": 460, "reflectance_percent": 29}, "interband_ε2": {"0.5 eV": 75, "0.75 eV": 91, "1 eV": 20, "1.25 eV": 11, "1.5 eV": 7.6, "2 eV": 5.2, "3 eV": 10, "5 eV": 3.9}, "plasmonic_quality_−ε1/ε2_at_633_nm": 1.2, "colour_CIELAB": {"L*": 75, "a*": 8, "b*": 19, "C*": 21}, "sunlight_absorbed_by_an_opaque_piece_percent": 32, "daylight_through_a_10_nm_film_percent": 54, "absorption_of_a_small_sphere_in_water_um2_per_um3": {"400 to 700 nm": 32, "700 to 1350 nm": 3.9}, "mean_interband_ε2_from_800_to_2500_nm": 45}, "structure": {"cell": {"a": 3.562}, "sites": [["Yb", "1a", 0, 0, 0], ["Au", "1b", 0.5, 0.5, 0.5]], "relaxed_in": "r²SCAN", "starting_structure": "a measured one from the Crystallography Open Database"}, "ground_state": {"method": "r²SCAN", "program": "dft", "energy_above_hull_meV_per_atom": 22, "magnetic_order": "none"}, "notes_on_the_results": {"notes": ["The mean ε₁ first rises through zero at 2.63 eV, but with an ε₂ of 5.6 that is too damped to count as a plasmon. The lowest zero that is sharp, or has little loss, is the plasmon at 7.05 eV.", "Up to 8 eV, the mean ε₂ of the transitions between bands has local peaks of 148 at 0.6 eV, 11 at 3.1 eV and 4.9 at 6.5 eV. It is already over 1 at 0.3 eV, the lowest energy that is looked at, so no onset is given. A clear window, in which it stays under 1 just above the plasmon, is looked for only where the plasmon lies under 5 eV.", "Between 0.5 and 5 eV, a small sphere of it in water absorbs with its most prominent peak at 4.56 eV, where its cross-section for each volume is 84 μm² per μm³ and ε is −0.99 + 4.3i. The sphere's plasmon needs ε₁ near −3.5 and a small ε₂.", "The remaining notes are on the crystal's structure and ground state.", "The crystal lies 22 meV per atom above another structure of this formula, one from the Materials Project in space group Pnma.", "Spin–orbit coupling takes the ground state's density of states at the Fermi level from 0.98 to 1.90 per eV per atom. So large a change may come from a sharp peak, and is then unreliable."]}, "run_times": {"this_property": ["r²SCAN single point with independent-particle optics (2 atoms, 1,372 k-points, 19 empty bands): 48 s on 4 vCPUs (AMD EPYC)."]}}